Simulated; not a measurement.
{"formula": "Li4GaTaO6", "space_group": "C2", "property": "effective masses", "method": {"name": "r²SCAN without spin–orbit coupling or phonons, as the bare bands' conductivity masses, averaged over each edge's carriers at 300 K", "program": "The DFT code and BoltzTraP2 26.3.1", "known_error": "In our tests against HSE06 with spin–orbit coupling, r²SCAN's mean masses were 8% off for the electrons of 12 semiconductors and 13% off for the holes of nine, which were mostly too light."}, "notes": ["A carrier's mass is the harmonic mean over directions.", "The distance to the next band is the least at one k-point, among the states within 0.1 eV of the edge.", "Spin–orbit coupling on its heavy atoms can change the masses markedly.", "Coordinates of k are in the reciprocal axes of the conventional cell.", "The remaining notes are on the crystal's structure and ground state.", "In a wide-gap oxide of Ti, V, Nb, Ta, Mo or W, the gap in r²SCAN is typically 0 to 15% below the measured edge of absorption, by our tests."], "caution": "Some of these results are doubtful; see the notes after them.", "values": {"electron_mass_mₑ": 1.3, "electron_masses_by_direction_mₑ": {"at 11° from a": 0.88, "along b": 1.0, "at 11° from the normal to the ab plane": 7.8}, "electron_density_of_states_mass_mₑ": 1.8, "effective_density_of_conduction_states_at_300_K_per_cm3": 6e+19, "conduction_bottom_at": "zone-boundary point k = (0, 0, 0.5)", "distance_to_the_next_conduction_band_eV": 0.82, "hole_mass_mₑ": 2.9, "hole_masses_by_direction_mₑ": {"at 2° from the normal to the ab plane": 1.5, "at 2° from a": 3.6, "along b": 8.4}, "hole_density_of_states_mass_mₑ": 10, "effective_density_of_valence_states_at_300_K_per_cm3": 8.4e+20, "valence_top_at": "near k = (0.26, 0.19, −0.08)", "distance_to_the_next_valence_band_eV": 0.01}, "structure": {"cell": {"a": 5.121, "b": 8.851, "c": 5.125, "beta": 109.55}, "sites": [["Li", "2a", 0, 0, 0], ["Li", "2a", 0, 0.3174, 0], ["Li", "2a", 0, 0.6752, 0], ["Li", "2b", 0, 0.161, 0.5], ["Ga", "2b", 0, 0.8294, 0.5], ["Ta", "2b", 0, 0.4948, 0.5], ["O", "4c", 0.2222, 0.6617, 0.7334], ["O", "4c", 0.2457, 0.4847, 0.2715], ["O", "4c", 0.2464, 0.8392, 0.2693]], "relaxed_in": "r²SCAN", "starting_structure": "a calculated one from the Open Quantum Materials Database"}, "ground_state": {"method": "r²SCAN", "program": "dft", "energy_above_hull_meV_per_atom": 40, "magnetic_order": "none"}, "notes_on_the_results": {"notes": ["HSE06 puts the valence top at zone-boundary point k = (0, 1, 0), so the holes' masses may differ from these."]}, "run_times": {"this_property": ["r²SCAN single point with band energies, 2 runs (12 atoms, 84 k-points): 16 s (bands at 1 k-point) and 20 s (bands at 150 k-points) on 4 vCPUs (Intel Xeon).", "r²SCAN single point with band energies, 4 runs (12 atoms, 84 k-points): from 7 s to 22 s (both of those: bands at 320 k-points) on 16 vCPUs, summing to 60 s.", "BoltzTraP2, band interpolation and Boltzmann transport (12 atoms, 6 bands, 669 irreducible k-points): 24 s on 4 vCPUs (Intel Xeon).", "Together these used 20 vCPU-minutes."]}}